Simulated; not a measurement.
{"formula": "LiY(BH4)4", "space_group": "P-42m", "property": "band gap under pressure", "method": {"name": "r²SCAN+rVV10, from cells of slightly less and more volume with the shape and atoms relaxed, at 0 K", "program": "dft", "known_error": "In our tests of r²SCAN on nine mostly stiff crystals without moments, the gap's dE/d ln V was on average 1.0 eV from the measured one and its dE/dP 7 meV per GPa, though a soft crystal's error per GPa can be many times that."}, "notes": ["Its molecules, chains or layers are only weakly bound to one another, so the modulus, and any slope per GPa, is rough.", "The remaining notes are on the crystal's structure and ground state.", "The gap in r²SCAN+rVV10 is typically 20 to 30% too narrow, by our tests."], "caution": "Some of these results are doubtful; see the notes after them.", "structure": {"cell": {"a": 6.127, "c": 5.538}, "sites": [["Li", "1a", 0, 0, 0], ["Y", "1d", 0.5, 0.5, 0], ["B", "4n", 0.2517, 0.2517, 0.2197], ["H", "4n", 0.131, 0.131, 0.3258], ["H", "4n", 0.2344, 0.2344, 0.9974], ["H", "8o", 0.2131, 0.4442, 0.2664]], "relaxed_in": "r²SCAN+rVV10", "starting_structure": "a calculated one from the Materials Project"}, "values": {"gap_slope_with_pressure_meV_per_GPa": -131, "gap_slope_with_log_volume_eV": 1.45, "least_direct_gap_slope_with_log_volume_eV": 1.47, "hydrostatic_bulk_modulus_GPa": 11.1}, "ground_state": {"method": "r²SCAN+rVV10", "program": "dft", "energy_above_hull_meV_per_atom": 15, "band_gap_eV": 6.03, "magnetic_order": "none"}, "notes_on_the_results": {"notes": ["With 2% less and more volume (steps of 0.02 in ln V), and the shape and atoms relaxed, the pressure changes by +0.24 and −0.20 GPa, which is a bulk modulus of 11.1 GPa. Each 1% of volume changes a by 0.15% and c by 0.69%.", "The r²SCAN+rVV10 gap changes by −30 meV when squeezed and by +28 meV when stretched, so dE/d ln V is 1.45 eV and dE/dP is −130.6 meV per GPa.", "The least direct gap changes by −31 meV when squeezed and by +28 meV when stretched, so its dE/d ln V is 1.47 eV and its dE/dP is −132.5 meV per GPa.", "Its elastic constants didn't settle whether the structure is mechanically stable, and these results are for it with its symmetry kept."]}, "run_times": {"this_property": ["r²SCAN+rVV10 relaxation in a fixed cell, 5 runs (22 atoms, 180 k-points): from 8 s (2 steps) to 14 s (5 steps) on 16 vCPUs (AMD EPYC), summing to 52 s.", "r²SCAN+rVV10 single point with band energies, 3 runs (22 atoms, 48 k-points): from 6 s (bands at 30 k-points) to 7 s (bands at 55 k-points) on 16 vCPUs (AMD EPYC), summing to 20 s.", "Together these used 19 vCPU-minutes."]}}